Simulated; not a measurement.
{"material": "amorphous Ti₀.₈Nd₀.₂O₁.₉ on GaN", "family": "amorphous insulators on GaN and silicon carbide", "design": {"channel": "GaN", "host": "Ti", "guest": "Nd", "share": 0.2, "nitrogen": 0}, "what": "one periodic stack of amorphous Ti₀.₈Nd₀.₂O₁.₉ and GaN(0001), with two interfaces", "formula": "Ga120Nd8Ti32H18N120O85", "method": "Quenched from the melt with the learned potential PET-MAD, and partly relaxed in r²SCAN (our DFT code) with the channel's inner planes held. The barriers use this stack's line-up, HSE06 edges for the channel, and dielectric-dependent PBE0 edges for the vibrating glass. The channel is two mirrored halves, whose backs are capped with hydrogen and face each other across a gap.", "check_against_measurements": {"summary": "Barriers for holes were compared with 18 photoemission values from three groups, mostly of simple oxides on GaN. A change of insulator within one group's values was 0.63 eV off, against 1.03 eV for predicting no change, but among the metal oxides alone it was hardly better than predicting no change. Barriers for electrons failed the same check (1.6 eV off, no better than no change), and oxynitrides, the interface's own dipole and the other properties are unchecked.", "properties": {"barrier for holes": {"bar": "missed, with an error in a change of 0.63 eV, where 0.5 was allowed and predicting no change gives 1.03", "least_change_taken_as_resolved": "0.65 eV"}}, "failed": {"barrier for electrons": "an error in a change of 1.63 eV, against a bar of 0.50 and 1.60 for predicting no change"}}, "known_limit": "Against 12 measured cases on GaN and SiC, ten of this method's conduction edges were within about 0.8 eV, as often high as low. MgO's was about 3 eV too low, and that of an oxide of Al and Ti 1.5 eV too high. So a change in the barrier for electrons between insulators was no better than predicting none. Where our DFT code holds a lanthanide's 4f shell in the core, it uses pslibrary's PAW files with an added f projector. That projector was set by agreement with VASP, so a repeat in VASP isn't wholly independent.", "caveats": ["The learned potential treated Nd as La. DFT has Nd with its 4f shell in the core, so the edges leave out any 4f levels.", "By our own rule, a cell is partly crystallised if its cations' strongest Bragg peak is over half a perfect crystal's. Glassy ones have 0.15 to 0.4 of it, and some lie between.", "The hybrid's gaps of these glasses can miss those of real films by about 2 eV either way. Silica's is 9.9 eV against a measured 8.9 (Afanas'ev and Stesmans, 2000), and MgO's barriers on GaN are 2.3 eV for holes and 0.1 for electrons, against a measured 1.2 and 2.8 (Supardan and colleagues, 2019)."], "against_photoemission": "This very pair wasn't compared. In the check's TiO₂ on GaN, the insulator's conduction edge over the channel's valence edge is 0.53 eV above one group's measured value, and the barrier for holes is 0.34 eV above one group's measured value. This design may miss by another amount.", "quench_ps": 14.7, "partly_crystallised": false, "strongest_bragg_peak_of_the_cations": 0.287, "barriers_ev": {"electrons": 0.661, "holes": 0.955}, "r2scan_gap_at_one_k_point_ev": 2.429, "largest_force_left_ev_angstrom": 0.275, "structure_from_learned_potential": {"lattice_angstrom": [[9.567, 5.524, 0.0], [-9.567, 5.524, 0.0], [0.0, 0.0, 46.47]], "sites_fractional": [["Ga", 0.0004, 0.5061, 0.6031], ["Ga", 0.1655, 0.8392, 0.6034], ["Ga", 0.9991, 0.0033, 0.6027], ["Ga", 0.1686, 0.3402, 0.6008], ["Ga", 0.3302, 0.6724, 0.605], ["Ga", 0.3298, 0.1681, 0.6011], ["Ga", 0.4973, 0.4972, 0.6058], ["Ga", 0.6622, 0.8351, 0.6058], ["Ga", 0.4945, 0.0038, 0.6054], ["Ga", 0.6663, 0.3404, 0.6035], ["Ga", 0.8318, 0.6748, 0.6015], ["Ga", 0.8338, 0.1691, 0.6047], ["N", 0.1653, 0.6715, 0.5897], ["N", 0.3317, 0.0017, 0.5889], ["N", 0.1639, 0.1704, 0.5886], ["N", 0.3367, 0.5081, 0.5906], ["N", 0.4962, 0.8377, 0.591], ["N", 0.4986, 0.3348, 0.5894], ["N", 0.6605, 0.667, 0.5908], ["N", 0.8304, 0.0013, 0.5903], ["N", 0.6667, 0.1707, 0.592], ["N", 0.8338, 0.506, 0.5894], ["N", 0.9999, 0.8389, 0.5891], ["N", 0.9975, 0.3377, 0.59], ["Ga", 0.167, 0.6674, 0.5479], ["Ga", 0.3336, 0.9996, 0.5475], ["Ga", 0.166, 0.1666, 0.5471], ["Ga", 0.335, 0.5021, 0.5482], ["Ga", 0.4994, 0.834, 0.5488], ["Ga", 0.5002, 0.3341, 0.5477], ["Ga", 0.6649, 0.6667, 0.5484], ["Ga", 0.8325, 0.9998, 0.5483], ["Ga", 0.6664, 0.1668, 0.5488], ["Ga", 0.8336, 0.5006, 0.5476], ["Ga", 0.0006, 0.8343, 0.5473], ["Ga", 0.9989, 0.3336, 0.5478], ["N", 0.0, 0.5, 0.5341], ["N", 0.1667, 0.8333, 0.5341], ["N", 0.0, 0.0, 0.5341], ["N", 0.1667, 0.3333, 0.5341], ["N", 0.3333, 0.6667, 0.5341], ["N", 0.3333, 0.1667, 0.5341], ["N", 0.5, 0.5, 0.5341], ["N", 0.6667, 0.8333, 0.5341], ["N", 0.5, 0.0, 0.5341], ["N", 0.6667, 0.3333, 0.5341], ["N", 0.8333, 0.6667, 0.5341], ["N", 0.8333, 0.1667, 0.5341], ["Ga", 0.0, 0.5, 0.492], ["Ga", 0.1667, 0.8333, 0.492], ["Ga", 0.0, 0.0, 0.492], ["Ga", 0.1667, 0.3333, 0.492], ["Ga", 0.3333, 0.6667, 0.492], ["Ga", 0.3333, 0.1667, 0.492], ["Ga", 0.5, 0.5, 0.492], ["Ga", 0.6667, 0.8333, 0.492], ["Ga", 0.5, 0.0, 0.492], ["Ga", 0.6667, 0.3333, 0.492], ["Ga", 0.8333, 0.6667, 0.492], ["Ga", 0.8333, 0.1667, 0.492], ["N", 0.1667, 0.6667, 0.4782], ["N", 0.3333, 1.0, 0.4782], ["N", 0.1667, 0.1667, 0.4782], ["N", 0.3333, 0.5, 0.4782], ["N", 0.5, 0.8333, 0.4782], ["N", 0.5, 0.3333, 0.4782], ["N", 0.6667, 0.6667, 0.4782], ["N", 0.8333, 1.0, 0.4782], ["N", 0.6667, 0.1667, 0.4782], ["N", 0.8333, 0.5, 0.4782], ["N", 0.0, 0.8333, 0.4782], ["N", 1.0, 0.3333, 0.4782], ["Ga", 0.1667, 0.6667, 0.4361], ["Ga", 0.3333, 1.0, 0.4361], ["Ga", 0.1667, 0.1667, 0.4361], ["Ga", 0.3333, 0.5, 0.4361], ["Ga", 0.5, 0.8333, 0.4361], ["Ga", 0.5, 0.3333, 0.4361], ["Ga", 0.6667, 0.6667, 0.4361], ["Ga", 0.8333, 1.0, 0.4361], ["Ga", 0.6667, 0.1667, 0.4361], ["Ga", 0.8333, 0.5, 0.4361], ["Ga", 0.0, 0.8333, 0.4361], ["Ga", 1.0, 0.3333, 0.4361], ["N", 0.0, 0.5, 0.4223], ["N", 0.1667, 0.8333, 0.4223], ["N", 0.0, 0.0, 0.4223], ["N", 0.1667, 0.3333, 0.4223], ["N", 0.3333, 0.6667, 0.4223], ["N", 0.3333, 0.1667, 0.4223], ["N", 0.5, 0.5, 0.4223], ["N", 0.6667, 0.8333, 0.4223], ["N", 0.5, 0.0, 0.4223], ["N", 0.6667, 0.3333, 0.4223], ["N", 0.8333, 0.6667, 0.4223], ["N", 0.8333, 0.1667, 0.4223], ["Ga", 0.0, 0.5, 0.3802], ["Ga", 0.1667, 0.8333, 0.3802], ["Ga", 0.0, 0.0, 0.3802], ["Ga", 0.1667, 0.3333, 0.3802], ["Ga", 0.3333, 0.6667, 0.3802], ["Ga", 0.3333, 0.1667, 0.3802], ["Ga", 0.5, 0.5, 0.3802], ["Ga", 0.6667, 0.8333, 0.3802], ["Ga", 0.5, 0.0, 0.3802], ["Ga", 0.6667, 0.3333, 0.3802], ["Ga", 0.8333, 0.6667, 0.3802], ["Ga", 0.8333, 0.1667, 0.3802], ["N", 0.1667, 0.6667, 0.3664], ["N", 0.3333, 1.0, 0.3664], ["N", 0.1667, 0.1667, 0.3664], ["N", 0.3333, 0.5, 0.3664], ["N", 0.5, 0.8333, 0.3664], ["N", 0.5, 0.3333, 0.3664], ["N", 0.6667, 0.6667, 0.3664], ["N", 0.8333, 1.0, 0.3664], ["N", 0.6667, 0.1667, 0.3664], ["N", 0.8333, 0.5, 0.3664], ["N", 0.0, 0.8333, 0.3664], ["N", 1.0, 0.3333, 0.3664], ["H", 0.3333, 1.0, 0.3445], ["H", 0.1667, 0.1667, 0.3445], ["H", 0.3333, 0.5, 0.3445], ["H", 0.5, 0.8333, 0.3445], ["H", 0.6667, 0.6667, 0.3445], ["H", 0.6667, 0.1667, 0.3445], ["H", 0.8333, 0.5, 0.3445], ["H", 0.0, 0.8333, 0.3445], ["H", 1.0, 0.3333, 0.3445], ["Ga", 0.0035, 0.4999, 0.0009], ["Ga", 0.1709, 0.8341, 0.0008], ["Ga", 0.0005, 0.001, 0.0016], ["Ga", 0.1701, 0.3355, 0.9982], ["Ga", 0.335, 0.667, 0.0008], ["Ga", 0.3337, 0.1698, 0.9994], ["Ga", 0.501, 0.4991, 0.9993], ["Ga", 0.6684, 0.8352, 0.9988], ["Ga", 0.4996, 0.9979, 0.9996], ["Ga", 0.6656, 0.3316, 0.0019], ["Ga", 0.8355, 0.6654, 0.0018], ["Ga", 0.8313, 0.1656, 0.9998], ["N", 0.1673, 0.6672, 0.0145], ["N", 0.335, 0.0031, 0.0132], ["N", 0.1664, 0.1688, 0.0136], ["N", 0.335, 0.5005, 0.0138], ["N", 0.5012, 0.8324, 0.0141], ["N", 0.5004, 0.3337, 0.0143], ["N", 0.6685, 0.6676, 0.0126], ["N", 0.8339, 0.0005, 0.014], ["N", 0.6643, 0.1645, 0.0142], ["N", 0.8358, 0.4994, 0.0147], ["N", 0.0027, 0.833, 0.0143], ["N", 0.0011, 0.3312, 0.013], ["Ga", 0.1668, 0.6668, 0.0562], ["Ga", 0.3341, 0.001, 0.0555], ["Ga", 0.167, 0.1677, 0.0556], ["Ga", 0.3334, 0.4998, 0.0556], ["Ga", 0.5004, 0.8333, 0.0557], ["Ga", 0.4998, 0.3335, 0.0559], ["Ga", 0.6663, 0.6669, 0.0554], ["Ga", 0.833, 0.9999, 0.0558], ["Ga", 0.6663, 0.166, 0.0559], ["Ga", 0.834, 0.4999, 0.0563], ["Ga", 0.0007, 0.8334, 0.0562], ["Ga", 0.0005, 0.3325, 0.0554], ["N", 0.0, 0.5, 0.0697], ["N", 0.1667, 0.8333, 0.0697], ["N", 0.0, 0.0, 0.0697], ["N", 0.1667, 0.3333, 0.0697], ["N", 0.3333, 0.6667, 0.0697], ["N", 0.3333, 0.1667, 0.0697], ["N", 0.5, 0.5, 0.0697], ["N", 0.6667, 0.8333, 0.0697], ["N", 0.5, 0.0, 0.0697], ["N", 0.6667, 0.3333, 0.0697], ["N", 0.8333, 0.6667, 0.0697], ["N", 0.8333, 0.1667, 0.0697], ["Ga", 0.0, 0.5, 0.1118], ["Ga", 0.1667, 0.8333, 0.1118], ["Ga", 0.0, 0.0, 0.1118], ["Ga", 0.1667, 0.3333, 0.1118], ["Ga", 0.3333, 0.6667, 0.1118], ["Ga", 0.3333, 0.1667, 0.1118], ["Ga", 0.5, 0.5, 0.1118], ["Ga", 0.6667, 0.8333, 0.1118], ["Ga", 0.5, 0.0, 0.1118], ["Ga", 0.6667, 0.3333, 0.1118], ["Ga", 0.8333, 0.6667, 0.1118], ["Ga", 0.8333, 0.1667, 0.1118], ["N", 0.1667, 0.6667, 0.1256], ["N", 0.3333, 1.0, 0.1256], ["N", 0.1667, 0.1667, 0.1256], ["N", 0.3333, 0.5, 0.1256], ["N", 0.5, 0.8333, 0.1256], ["N", 0.5, 0.3333, 0.1256], ["N", 0.6667, 0.6667, 0.1256], ["N", 0.8333, 1.0, 0.1256], ["N", 0.6667, 0.1667, 0.1256], ["N", 0.8333, 0.5, 0.1256], ["N", 0.0, 0.8333, 0.1256], ["N", 1.0, 0.3333, 0.1256], ["Ga", 0.1667, 0.6667, 0.1677], ["Ga", 0.3333, 1.0, 0.1677], ["Ga", 0.1667, 0.1667, 0.1677], ["Ga", 0.3333, 0.5, 0.1677], ["Ga", 0.5, 0.8333, 0.1677], ["Ga", 0.5, 0.3333, 0.1677], ["Ga", 0.6667, 0.6667, 0.1677], ["Ga", 0.8333, 1.0, 0.1677], ["Ga", 0.6667, 0.1667, 0.1677], ["Ga", 0.8333, 0.5, 0.1677], ["Ga", 0.0, 0.8333, 0.1677], ["Ga", 1.0, 0.3333, 0.1677], ["N", 0.0, 0.5, 0.1814], ["N", 0.1667, 0.8333, 0.1814], ["N", 0.0, 0.0, 0.1814], ["N", 0.1667, 0.3333, 0.1814], ["N", 0.3333, 0.6667, 0.1814], ["N", 0.3333, 0.1667, 0.1814], ["N", 0.5, 0.5, 0.1814], ["N", 0.6667, 0.8333, 0.1814], ["N", 0.5, 0.0, 0.1814], ["N", 0.6667, 0.3333, 0.1814], ["N", 0.8333, 0.6667, 0.1814], ["N", 0.8333, 0.1667, 0.1814], ["Ga", 0.0, 0.5, 0.2236], ["Ga", 0.1667, 0.8333, 0.2236], ["Ga", 0.0, 0.0, 0.2236], ["Ga", 0.1667, 0.3333, 0.2236], ["Ga", 0.3333, 0.6667, 0.2236], ["Ga", 0.3333, 0.1667, 0.2236], ["Ga", 0.5, 0.5, 0.2236], ["Ga", 0.6667, 0.8333, 0.2236], ["Ga", 0.5, 0.0, 0.2236], ["Ga", 0.6667, 0.3333, 0.2236], ["Ga", 0.8333, 0.6667, 0.2236], ["Ga", 0.8333, 0.1667, 0.2236], ["N", 0.1667, 0.6667, 0.2373], ["N", 0.3333, 1.0, 0.2373], ["N", 0.1667, 0.1667, 0.2373], ["N", 0.3333, 0.5, 0.2373], ["N", 0.5, 0.8333, 0.2373], ["N", 0.5, 0.3333, 0.2373], ["N", 0.6667, 0.6667, 0.2373], ["N", 0.8333, 1.0, 0.2373], ["N", 0.6667, 0.1667, 0.2373], ["N", 0.8333, 0.5, 0.2373], ["N", 0.0, 0.8333, 0.2373], ["N", 1.0, 0.3333, 0.2373], ["H", 0.3333, 1.0, 0.2593], ["H", 0.1667, 0.1667, 0.2593], ["H", 0.3333, 0.5, 0.2593], ["H", 0.5, 0.8333, 0.2593], ["H", 0.6667, 0.6667, 0.2593], ["H", 0.6667, 0.1667, 0.2593], ["H", 0.8333, 0.5, 0.2593], ["H", 0.0, 0.8333, 0.2593], ["H", 1.0, 0.3333, 0.2593], ["Ti", 0.892, 0.6922, 0.7812], ["O", 0.7367, 0.2943, 0.7549], ["O", 0.0623, 0.7137, 0.8516], ["O", 0.1553, 0.0057, 0.8072], ["Ti", 0.011, 0.8757, 0.6714], ["O", 0.6131, 0.2622, 0.8069], ["O", 0.5937, 0.7193, 0.7604], ["O", 0.1903, 0.662, 0.9142], ["O", 0.4867, 0.4832, 0.9601], ["O", 0.3394, 0.5271, 0.914], ["O", 0.8019, 0.4582, 0.9076], ["Nd", 0.6421, 0.9881, 0.6743], ["O", 0.4547, 0.3204, 0.9067], ["O", 0.1923, 0.364, 0.9583], ["Ti", 0.3068, 0.1847, 0.8796], ["O", 0.334, 0.9518, 0.9083], ["Nd", 0.9977, 0.0892, 0.7326], ["O", 0.9982, 0.2955, 0.7548], ["Ti", 0.6902, 0.1045, 0.7442], ["O", 0.4892, 0.9693, 0.9601], ["O", 0.3128, 0.1466, 0.6399], ["O", 0.8086, 0.5712, 0.7505], ["O", 0.892, 0.2726, 0.8132], ["Nd", 0.9335, 0.4257, 0.7239], ["O", 0.5902, 0.0344, 0.8451], ["Ti", 0.3561, 0.3452, 0.9392], ["O", 0.8068, 0.7807, 0.7943], ["O", 0.7546, 0.9683, 0.7417], ["O", 0.2807, 0.2853, 0.8513], ["O", 0.1513, 0.4678, 0.8345], ["Ti", 0.5543, 0.3865, 0.6731], ["O", 0.8007, 0.1882, 0.7115], ["Ti", 0.7353, 0.9199, 0.782], ["O", 0.0085, 0.0163, 0.6433], ["Ti", 0.229, 0.7286, 0.7827], ["Ti", 0.1645, 0.9566, 0.7692], ["O", 0.0003, 0.4938, 0.9603], ["O", 0.2995, 0.8569, 0.689], ["O", 0.4321, 0.4936, 0.8007], ["Ti", 0.0268, 0.1869, 0.6576], ["O", 0.6467, 0.8447, 0.6441], ["O", 0.3267, 0.4482, 0.7483], ["O", 0.4319, 0.5811, 0.8558], ["Ti", 0.6657, 0.9998, 0.9409], ["O", 0.7812, 0.5394, 0.8048], ["O", 0.6595, 0.0402, 0.7841], ["Ti", 0.0124, 0.2022, 0.9049], ["O", 0.7604, 0.3168, 0.8591], ["O", 0.0783, 0.7652, 0.7944], ["O", 0.1552, 0.5734, 0.696], ["Ti", 0.4762, 0.8541, 0.8292], ["O", 0.3215, 0.8791, 0.8168], ["Nd", 0.0302, 0.0937, 0.8314], ["O", 0.3262, 0.2007, 0.9609], ["O", 0.8636, 0.883, 0.8574], ["Ti", 0.0115, 0.8372, 0.9459], ["O", 0.6871, 0.396, 0.6421], ["Ti", 0.1677, 0.6937, 0.6674], ["Ti", 0.3363, 0.0461, 0.666], ["Ti", 0.4932, 0.0053, 0.8855], ["O", 0.1906, 0.0116, 0.8622], ["O", 0.8687, 0.6626, 0.961], ["O", 0.7917, 0.1456, 0.9611], ["O", 0.9865, 0.2106, 0.8687], ["Ti", 0.3253, 0.8293, 0.935], ["O", 0.9136, 0.0462, 0.7874], ["Ti", 0.3323, 0.3247, 0.7715], ["O", 0.9974, 0.5341, 0.6434], ["O", 0.7403, 0.4881, 0.6916], ["O", 0.4793, 0.0186, 0.6452], ["O", 0.8474, 0.7008, 0.6418], ["Ti", 0.6271, 0.344, 0.8851], ["O", 0.8806, 0.8782, 0.6951], ["Ti", 0.6769, 0.391, 0.7775], ["O", 0.9973, 0.87, 0.7526], ["Ti", 0.4207, 0.6167, 0.771], ["O", 0.6368, 0.104, 0.9072], ["O", 0.416, 0.8005, 0.8653], ["O", 0.1653, 0.0027, 0.6885], ["O", 0.9521, 0.8228, 0.9097], ["O", 0.5261, 0.9987, 0.7254], ["O", 0.4754, 0.4589, 0.6451], ["Nd", 0.3252, 0.5076, 0.6791], ["O", 0.6701, 0.8595, 0.9598], ["Nd", 0.67, 0.6542, 0.8354], ["O", 0.4725, 0.162, 0.8718], ["O", 0.3609, 0.6905, 0.8018], ["Nd", 0.7074, 0.6741, 0.7188], ["O", 0.2914, 0.6619, 0.6447], ["O", 0.4866, 0.8353, 0.9153], ["O", 0.3011, 0.6661, 0.9619], ["Ti", 0.8238, 0.8645, 0.8945], ["O", 0.2237, 0.1427, 0.7564], ["O", 0.1654, 0.3391, 0.6406], ["Ti", 0.8537, 0.5577, 0.6587], ["O", 0.1794, 0.1956, 0.9067], ["O", 0.6403, 0.7225, 0.8922], ["Nd", 0.0016, 0.49, 0.8698], ["Ti", 0.7112, 0.206, 0.8273], ["O", 0.1639, 0.8505, 0.6434], ["O", 0.0792, 0.5416, 0.7785], ["Ti", 0.1675, 0.8746, 0.8347], ["Ti", 0.0452, 0.3665, 0.7905], ["O", 0.6304, 0.466, 0.8629], ["O", 0.5097, 0.4868, 0.6992], ["O", 0.9958, 0.6953, 0.6844], ["O", 0.0819, 0.2455, 0.6931], ["O", 0.9965, 0.9707, 0.9623], ["Ti", 0.3007, 0.4459, 0.8327], ["O", 0.3162, 0.684, 0.7504], ["O", 0.1752, 0.8413, 0.9596], ["O", 0.4686, 0.2074, 0.6855], ["O", 0.6885, 0.3585, 0.9627], ["O", 0.8589, 0.1693, 0.6453], ["Ti", 0.4561, 0.6782, 0.8922], ["Ti", 0.1847, 0.5179, 0.9364], ["O", 0.27, 0.8765, 0.756], ["O", 0.0366, 0.3773, 0.9122], ["O", 0.8433, 0.0234, 0.9122], ["O", 0.4744, 0.7534, 0.7014], ["Ti", 0.8383, 0.4843, 0.9455], ["Ti", 0.3785, 0.82, 0.7202], ["O", 0.6239, 0.833, 0.8178], ["O", 0.5101, 0.3581, 0.7649], ["O", 0.1792, 0.3061, 0.7984]]}, "structure_after_r2scan": {"lattice_angstrom": [[9.567, 5.524, 0.0], [-9.567, 5.524, 0.0], [0.0, 0.0, 46.47]], "sites_fractional": [["Ga", 0.0006, 0.507, 0.6035], ["Ga", 0.1664, 0.8399, 0.6038], ["Ga", 0.9997, 0.0049, 0.6031], ["Ga", 0.1685, 0.3401, 0.6016], ["Ga", 0.3303, 0.6732, 0.6049], ["Ga", 0.3312, 0.1689, 0.6017], ["Ga", 0.4982, 0.4985, 0.6055], ["Ga", 0.6633, 0.8363, 0.6061], ["Ga", 0.4954, 0.0044, 0.6058], ["Ga", 0.6673, 0.3414, 0.6039], ["Ga", 0.8329, 0.6758, 0.6014], ["Ga", 0.8339, 0.1691, 0.6051], ["N", 0.1654, 0.6724, 0.5898], ["N", 0.3327, 0.0026, 0.5892], ["N", 0.1653, 0.1715, 0.5891], ["N", 0.3359, 0.5079, 0.5907], ["N", 0.4969, 0.8386, 0.5911], ["N", 0.4996, 0.3355, 0.5896], ["N", 0.6617, 0.6683, 0.5908], ["N", 0.8317, 0.0027, 0.5904], ["N", 0.6673, 0.1714, 0.5921], ["N", 0.8344, 0.5069, 0.5895], ["N", 0.0015, 0.841, 0.5893], ["N", 0.998, 0.3382, 0.5904], ["Ga", 0.1669, 0.6676, 0.548], ["Ga", 0.3337, 0.9998, 0.5478], ["Ga", 0.1663, 0.1668, 0.5474], ["Ga", 0.3347, 0.502, 0.5483], ["Ga", 0.4996, 0.8342, 0.5489], ["Ga", 0.5003, 0.3341, 0.5479], ["Ga", 0.6651, 0.6669, 0.5485], ["Ga", 0.8327, 1.0, 0.5484], ["Ga", 0.6665, 0.1668, 0.5489], ["Ga", 0.8336, 0.5007, 0.5477], ["Ga", 0.0009, 0.8347, 0.5475], ["Ga", 0.999, 0.3337, 0.5481], ["N", 0.0, 0.5, 0.5341], ["N", 0.1667, 0.8333, 0.5341], ["N", 0.0, 0.0, 0.5341], ["N", 0.1667, 0.3333, 0.5341], ["N", 0.3333, 0.6667, 0.5341], ["N", 0.3333, 0.1667, 0.5341], ["N", 0.5, 0.5, 0.5341], ["N", 0.6667, 0.8333, 0.5341], ["N", 0.5, 0.0, 0.5341], ["N", 0.6667, 0.3333, 0.5341], ["N", 0.8333, 0.6667, 0.5341], ["N", 0.8333, 0.1667, 0.5341], ["Ga", 0.0, 0.5, 0.492], ["Ga", 0.1667, 0.8333, 0.492], ["Ga", 0.0, 0.0, 0.492], ["Ga", 0.1667, 0.3333, 0.492], ["Ga", 0.3333, 0.6667, 0.492], ["Ga", 0.3333, 0.1667, 0.492], ["Ga", 0.5, 0.5, 0.492], ["Ga", 0.6667, 0.8333, 0.492], ["Ga", 0.5, 0.0, 0.492], ["Ga", 0.6667, 0.3333, 0.492], ["Ga", 0.8333, 0.6667, 0.492], ["Ga", 0.8333, 0.1667, 0.492], ["N", 0.1667, 0.6667, 0.4782], ["N", 0.3333, 1.0, 0.4782], ["N", 0.1667, 0.1667, 0.4782], ["N", 0.3333, 0.5, 0.4782], ["N", 0.5, 0.8333, 0.4782], ["N", 0.5, 0.3333, 0.4782], ["N", 0.6667, 0.6667, 0.4782], ["N", 0.8333, 1.0, 0.4782], ["N", 0.6667, 0.1667, 0.4782], ["N", 0.8333, 0.5, 0.4782], ["N", 0.0, 0.8333, 0.4782], ["N", 1.0, 0.3333, 0.4782], ["Ga", 0.1667, 0.6667, 0.4361], ["Ga", 0.3333, 1.0, 0.4361], ["Ga", 0.1667, 0.1667, 0.4361], ["Ga", 0.3333, 0.5, 0.4361], ["Ga", 0.5, 0.8333, 0.4361], ["Ga", 0.5, 0.3333, 0.4361], ["Ga", 0.6667, 0.6667, 0.4361], ["Ga", 0.8333, 1.0, 0.4361], ["Ga", 0.6667, 0.1667, 0.4361], ["Ga", 0.8333, 0.5, 0.4361], ["Ga", 0.0, 0.8333, 0.4361], ["Ga", 1.0, 0.3333, 0.4361], ["N", 0.0, 0.5, 0.4223], ["N", 0.1667, 0.8333, 0.4223], ["N", 0.0, 0.0, 0.4223], ["N", 0.1667, 0.3333, 0.4223], ["N", 0.3333, 0.6667, 0.4223], ["N", 0.3333, 0.1667, 0.4223], ["N", 0.5, 0.5, 0.4223], ["N", 0.6667, 0.8333, 0.4223], ["N", 0.5, 0.0, 0.4223], ["N", 0.6667, 0.3333, 0.4223], ["N", 0.8333, 0.6667, 0.4223], ["N", 0.8333, 0.1667, 0.4223], ["Ga", 0.0, 0.5, 0.3802], ["Ga", 0.1667, 0.8333, 0.3802], ["Ga", 0.0, 0.0, 0.3802], ["Ga", 0.1667, 0.3333, 0.3802], ["Ga", 0.3333, 0.6667, 0.3802], ["Ga", 0.3333, 0.1667, 0.3802], ["Ga", 0.5, 0.5, 0.3802], ["Ga", 0.6667, 0.8333, 0.3802], ["Ga", 0.5, 0.0, 0.3802], ["Ga", 0.6667, 0.3333, 0.3802], ["Ga", 0.8333, 0.6667, 0.3802], ["Ga", 0.8333, 0.1667, 0.3802], ["N", 0.1667, 0.6667, 0.3664], ["N", 0.3333, 1.0, 0.3664], ["N", 0.1667, 0.1667, 0.3664], ["N", 0.3333, 0.5, 0.3664], ["N", 0.5, 0.8333, 0.3664], ["N", 0.5, 0.3333, 0.3664], ["N", 0.6667, 0.6667, 0.3664], ["N", 0.8333, 1.0, 0.3664], ["N", 0.6667, 0.1667, 0.3664], ["N", 0.8333, 0.5, 0.3664], ["N", 0.0, 0.8333, 0.3664], ["N", 1.0, 0.3333, 0.3664], ["H", 0.3333, 1.0, 0.3445], ["H", 0.1667, 0.1667, 0.3445], ["H", 0.3333, 0.5, 0.3445], ["H", 0.5, 0.8333, 0.3445], ["H", 0.6667, 0.6667, 0.3445], ["H", 0.6667, 0.1667, 0.3445], ["H", 0.8333, 0.5, 0.3445], ["H", 0.0, 0.8333, 0.3445], ["H", 1.0, 0.3333, 0.3445], ["Ga", 0.0028, 0.4959, 0.0002], ["Ga", 0.1707, 0.8307, 0.0006], ["Ga", 0.9998, 0.9966, 0.001], ["Ga", 0.1697, 0.3314, 0.9983], ["Ga", 0.334, 0.6626, 0.0004], ["Ga", 0.3334, 0.1667, 0.9996], ["Ga", 0.5017, 0.4968, 0.9997], ["Ga", 0.6675, 0.8313, 0.9985], ["Ga", 0.4992, 0.9938, 0.999], ["Ga", 0.6657, 0.3286, 0.0015], ["Ga", 0.8354, 0.6607, 0.0013], ["Ga", 0.8304, 0.1611, 0.999], ["N", 0.1665, 0.6634, 0.0142], ["N", 0.3351, 0.9997, 0.0129], ["N", 0.1653, 0.1646, 0.0136], ["N", 0.3349, 0.497, 0.0137], ["N", 0.5002, 0.8287, 0.0138], ["N", 0.5011, 0.331, 0.0143], ["N", 0.6696, 0.6649, 0.0126], ["N", 0.8335, 0.997, 0.0137], ["N", 0.6641, 0.161, 0.0136], ["N", 0.8358, 0.4954, 0.0145], ["N", 0.0024, 0.8291, 0.0141], ["N", 0.0003, 0.3277, 0.0126], ["Ga", 0.1666, 0.6662, 0.056], ["Ga", 0.3342, 0.0006, 0.0554], ["Ga", 0.1665, 0.1671, 0.0556], ["Ga", 0.3333, 0.4995, 0.0556], ["Ga", 0.5002, 0.8328, 0.0555], ["Ga", 0.5, 0.3331, 0.0559], ["Ga", 0.6667, 0.6668, 0.0553], ["Ga", 0.833, 0.9997, 0.0555], ["Ga", 0.6661, 0.1654, 0.0556], ["Ga", 0.834, 0.4995, 0.0562], ["Ga", 0.0005, 0.8329, 0.056], ["Ga", 0.0002, 0.332, 0.0551], ["N", 0.0, 0.5, 0.0697], ["N", 0.1667, 0.8333, 0.0697], ["N", 0.0, 0.0, 0.0697], ["N", 0.1667, 0.3333, 0.0697], ["N", 0.3333, 0.6667, 0.0697], ["N", 0.3333, 0.1667, 0.0697], ["N", 0.5, 0.5, 0.0697], ["N", 0.6667, 0.8333, 0.0697], ["N", 0.5, 0.0, 0.0697], ["N", 0.6667, 0.3333, 0.0697], ["N", 0.8333, 0.6667, 0.0697], ["N", 0.8333, 0.1667, 0.0697], ["Ga", 0.0, 0.5, 0.1118], ["Ga", 0.1667, 0.8333, 0.1118], ["Ga", 0.0, 0.0, 0.1118], ["Ga", 0.1667, 0.3333, 0.1118], ["Ga", 0.3333, 0.6667, 0.1118], ["Ga", 0.3333, 0.1667, 0.1118], ["Ga", 0.5, 0.5, 0.1118], ["Ga", 0.6667, 0.8333, 0.1118], ["Ga", 0.5, 0.0, 0.1118], ["Ga", 0.6667, 0.3333, 0.1118], ["Ga", 0.8333, 0.6667, 0.1118], ["Ga", 0.8333, 0.1667, 0.1118], ["N", 0.1667, 0.6667, 0.1256], ["N", 0.3333, 1.0, 0.1256], ["N", 0.1667, 0.1667, 0.1256], ["N", 0.3333, 0.5, 0.1256], ["N", 0.5, 0.8333, 0.1256], ["N", 0.5, 0.3333, 0.1256], ["N", 0.6667, 0.6667, 0.1256], ["N", 0.8333, 1.0, 0.1256], ["N", 0.6667, 0.1667, 0.1256], ["N", 0.8333, 0.5, 0.1256], ["N", 0.0, 0.8333, 0.1256], ["N", 1.0, 0.3333, 0.1256], ["Ga", 0.1667, 0.6667, 0.1677], ["Ga", 0.3333, 1.0, 0.1677], ["Ga", 0.1667, 0.1667, 0.1677], ["Ga", 0.3333, 0.5, 0.1677], ["Ga", 0.5, 0.8333, 0.1677], ["Ga", 0.5, 0.3333, 0.1677], ["Ga", 0.6667, 0.6667, 0.1677], ["Ga", 0.8333, 1.0, 0.1677], ["Ga", 0.6667, 0.1667, 0.1677], ["Ga", 0.8333, 0.5, 0.1677], ["Ga", 0.0, 0.8333, 0.1677], ["Ga", 1.0, 0.3333, 0.1677], ["N", 0.0, 0.5, 0.1814], ["N", 0.1667, 0.8333, 0.1814], ["N", 0.0, 0.0, 0.1814], ["N", 0.1667, 0.3333, 0.1814], ["N", 0.3333, 0.6667, 0.1814], ["N", 0.3333, 0.1667, 0.1814], ["N", 0.5, 0.5, 0.1814], ["N", 0.6667, 0.8333, 0.1814], ["N", 0.5, 0.0, 0.1814], ["N", 0.6667, 0.3333, 0.1814], ["N", 0.8333, 0.6667, 0.1814], ["N", 0.8333, 0.1667, 0.1814], ["Ga", 0.0, 0.5, 0.2236], ["Ga", 0.1667, 0.8333, 0.2236], ["Ga", 0.0, 0.0, 0.2236], ["Ga", 0.1667, 0.3333, 0.2236], ["Ga", 0.3333, 0.6667, 0.2236], ["Ga", 0.3333, 0.1667, 0.2236], ["Ga", 0.5, 0.5, 0.2236], ["Ga", 0.6667, 0.8333, 0.2236], ["Ga", 0.5, 0.0, 0.2236], ["Ga", 0.6667, 0.3333, 0.2236], ["Ga", 0.8333, 0.6667, 0.2236], ["Ga", 0.8333, 0.1667, 0.2236], ["N", 0.1667, 0.6667, 0.2373], ["N", 0.3333, 1.0, 0.2373], ["N", 0.1667, 0.1667, 0.2373], ["N", 0.3333, 0.5, 0.2373], ["N", 0.5, 0.8333, 0.2373], ["N", 0.5, 0.3333, 0.2373], ["N", 0.6667, 0.6667, 0.2373], ["N", 0.8333, 1.0, 0.2373], ["N", 0.6667, 0.1667, 0.2373], ["N", 0.8333, 0.5, 0.2373], ["N", 0.0, 0.8333, 0.2373], ["N", 1.0, 0.3333, 0.2373], ["H", 0.3333, 1.0, 0.2593], ["H", 0.1667, 0.1667, 0.2593], ["H", 0.3333, 0.5, 0.2593], ["H", 0.5, 0.8333, 0.2593], ["H", 0.6667, 0.6667, 0.2593], ["H", 0.6667, 0.1667, 0.2593], ["H", 0.8333, 0.5, 0.2593], ["H", 0.0, 0.8333, 0.2593], ["H", 1.0, 0.3333, 0.2593], ["Ti", 0.8732, 0.6686, 0.7807], ["O", 0.7511, 0.283, 0.7524], ["O", 0.0406, 0.6605, 0.8488], ["O", 0.1179, 0.9443, 0.8066], ["Ti", 0.0113, 0.8742, 0.6707], ["O", 0.6015, 0.2389, 0.8036], ["O", 0.5817, 0.6724, 0.758], ["O", 0.1917, 0.6504, 0.9143], ["O", 0.4958, 0.4806, 0.9604], ["O", 0.3335, 0.508, 0.9141], ["O", 0.8008, 0.4311, 0.9061], ["Nd", 0.6342, 0.9816, 0.6749], ["O", 0.4257, 0.2942, 0.9072], ["O", 0.1935, 0.3554, 0.9583], ["Ti", 0.304, 0.1533, 0.8828], ["O", 0.3312, 0.9398, 0.9086], ["Nd", 0.9995, 0.0603, 0.7298], ["O", 0.9879, 0.2359, 0.7579], ["Ti", 0.7056, 0.0879, 0.7462], ["O", 0.4878, 0.9587, 0.9596], ["O", 0.3201, 0.1509, 0.6407], ["O", 0.785, 0.5542, 0.7498], ["O", 0.8859, 0.2913, 0.8134], ["Nd", 0.9751, 0.3844, 0.7268], ["O", 0.5622, 0.0063, 0.8431], ["Ti", 0.3586, 0.3453, 0.9408], ["O", 0.8059, 0.7733, 0.7965], ["O", 0.7715, 0.9513, 0.7499], ["O", 0.2834, 0.255, 0.8531], ["O", 0.1487, 0.4301, 0.8318], ["Ti", 0.5496, 0.3864, 0.6733], ["O", 0.8062, 0.1443, 0.7121], ["Ti", 0.7521, 0.9174, 0.79], ["O", 0.0113, 0.0216, 0.6437], ["Ti", 0.2199, 0.6917, 0.78], ["Ti", 0.1483, 0.9194, 0.7685], ["O", 0.9978, 0.4809, 0.9594], ["O", 0.3033, 0.8553, 0.6898], ["O", 0.428, 0.4629, 0.8007], ["Ti", 0.0231, 0.1884, 0.6591], ["O", 0.6512, 0.8453, 0.6443], ["O", 0.3031, 0.407, 0.7496], ["O", 0.4254, 0.5566, 0.8552], ["Ti", 0.662, 0.9866, 0.9404], ["O", 0.7558, 0.5156, 0.803], ["O", 0.668, 0.04, 0.788], ["Ti", 0.9925, 0.1756, 0.9027], ["O", 0.7384, 0.2792, 0.857], ["O", 0.0568, 0.7092, 0.7893], ["O", 0.1551, 0.5667, 0.6955], ["Ti", 0.4579, 0.8236, 0.8289], ["O", 0.2992, 0.8364, 0.8141], ["Nd", 0.0514, 0.0646, 0.8388], ["O", 0.3239, 0.195, 0.9613], ["O", 0.856, 0.8538, 0.858], ["Ti", 0.0094, 0.8265, 0.9459], ["O", 0.6878, 0.3945, 0.6424], ["Ti", 0.1668, 0.6926, 0.6682], ["Ti", 0.3399, 0.0481, 0.667], ["Ti", 0.4852, 0.9806, 0.8851], ["O", 0.1894, 0.9699, 0.8607], ["O", 0.869, 0.6511, 0.9609], ["O", 0.7903, 0.1333, 0.9602], ["O", 0.964, 0.1886, 0.8663], ["Ti", 0.3222, 0.8143, 0.9353], ["O", 0.9067, 0.054, 0.8031], ["Ti", 0.3215, 0.2884, 0.7718], ["O", 0.9976, 0.5351, 0.6435], ["O", 0.7314, 0.4983, 0.6906], ["O", 0.4817, 0.0182, 0.6457], ["O", 0.8522, 0.7029, 0.6415], ["Ti", 0.6317, 0.3197, 0.8826], ["O", 0.8791, 0.8751, 0.6946], ["Ti", 0.6709, 0.3722, 0.7735], ["O", 0.9821, 0.8445, 0.7514], ["Ti", 0.4121, 0.582, 0.7697], ["O", 0.633, 0.0835, 0.9059], ["O", 0.3998, 0.7735, 0.8653], ["O", 0.163, 0.0038, 0.6889], ["O", 0.9426, 0.799, 0.9101], ["O", 0.5369, 0.9823, 0.7284], ["O", 0.4758, 0.4641, 0.6448], ["Nd", 0.3315, 0.5156, 0.6771], ["O", 0.664, 0.8451, 0.9594], ["Nd", 0.6623, 0.6339, 0.8361], ["O", 0.467, 0.1416, 0.8728], ["O", 0.3575, 0.664, 0.7997], ["Nd", 0.7049, 0.6665, 0.7183], ["O", 0.2919, 0.6633, 0.6445], ["O", 0.4808, 0.8184, 0.9146], ["O", 0.2977, 0.6532, 0.9615], ["Ti", 0.8124, 0.8381, 0.8949], ["O", 0.2086, 0.1057, 0.7566], ["O", 0.163, 0.3377, 0.6416], ["Ti", 0.8525, 0.5577, 0.6593], ["O", 0.1354, 0.137, 0.901], ["O", 0.6295, 0.698, 0.8916], ["Nd", 0.9754, 0.4271, 0.8637], ["Ti", 0.6921, 0.1713, 0.8215], ["O", 0.1664, 0.8523, 0.6437], ["O", 0.0892, 0.4924, 0.7743], ["Ti", 0.148, 0.8273, 0.8344], ["Ti", 0.0403, 0.3227, 0.7937], ["O", 0.6262, 0.4469, 0.8634], ["O", 0.4983, 0.48, 0.6992], ["O", 0.9982, 0.6976, 0.684], ["O", 0.0747, 0.2522, 0.6953], ["O", 0.9921, 0.9598, 0.9619], ["Ti", 0.3019, 0.4106, 0.8327], ["O", 0.3202, 0.6612, 0.7476], ["O", 0.1735, 0.8308, 0.9595], ["O", 0.4717, 0.2048, 0.6864], ["O", 0.6903, 0.3499, 0.9621], ["O", 0.8563, 0.1676, 0.6457], ["Ti", 0.4459, 0.6569, 0.8916], ["Ti", 0.1754, 0.503, 0.9353], ["O", 0.2604, 0.8451, 0.7546], ["O", 0.036, 0.3593, 0.91], ["O", 0.8267, 0.9982, 0.911], ["O", 0.4777, 0.7503, 0.6992], ["Ti", 0.8373, 0.4722, 0.9438], ["Ti", 0.3812, 0.811, 0.7208], ["O", 0.6116, 0.8089, 0.8193], ["O", 0.499, 0.3251, 0.7619], ["O", 0.1791, 0.2597, 0.8011]]}, "definitions": "The barrier for holes is the channel's valence edge less the insulator's, and that for electrons is the insulator's conduction edge less the channel's. By our own rule, the glass's valence edge passes over one filled level for every 20 anions, which in oxides usually puts it 0.2 to 0.7 eV under the highest, and with nitrogen can put it further. Its conduction edge passes over up to as many empty levels that are spread over fewer than ten atoms.", "run_times": ["r²SCAN and HSE06 on the channel's crystal in our DFT code (4 atoms): 11 s on 16 vCPUs (Intel Xeon).", "melt, quench and vibrations of the glass with PET-MAD, 6 runs (116 atoms): 944 to 1,471 s each on 4 vCPUs (Intel Xeon).", "r²SCAN relaxation of the glass in our DFT code, 6 runs (116 atoms): 334 to 1,720 s each on 16 vCPUs (AMD EPYC, Intel Xeon).", "levels of the glass in our DFT code, once with HSE06 and twice with dielectric-dependent PBE0, 6 runs (116 atoms): 330 to 519 s each on 16 vCPUs (AMD EPYC).", "melt and quench of the insulator on the channel with PET-MAD, 10 runs (293 atoms): 988 to 1,853 s each on 16 vCPUs (AMD EPYC, Intel Xeon).", "r²SCAN relaxation of the stack in our DFT code, 10 runs (383 atoms): 652 to 1,441 s each on 16 vCPUs (AMD EPYC, Intel Xeon)."]}